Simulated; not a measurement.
{"series": "Core levels of the products of the adsorption of the hydrides of Si, P, S and Cl on bare Mo(110)", "what_changes": "the element", "about": "These values are gathered from the members' own records, and the series may have further members that aren't given here. A pair of members is compared in the methods that have both. The methods disagree on it if two put it in opposite orders, each by more than any stated margin, and it's otherwise too close to tell if one is within that margin. Signs are counted likewise. A percentage is null where the mean size is within the margin. Agreement between methods doesn't show that they're right.", "quantities": [{"quantity": "shift of the named atom's line from the free molecule's, in eV", "methods_and_checks": ["Plane-wave PAW DFT in VASP 6.6.1, as the difference of total energies with and without a core hole, corrected on a surface for the hole's periodic images. Each functional takes the same structure, which r²SCAN+rVV10 in our DFT code relaxed, mostly from a learned potential's proposal. Each element's binding energies are tied to one measured line, so the functionals' agreement on their size shows little, and it's their changes between members that test them. The runs have a frozen core, and on our test molecules r²SCAN's 2p shifts of Al, Si, P and S were on average 6 to 7% larger than all-electron PySCF's, by up to 0.6 eV, and some metals' were off by as large a share or more. A small shift whose initial- and final-state parts nearly cancel can be off by a larger one. A member with unlike atoms of an element gives the sort that its note names. Unless the quantity names an element, that atom can be of another element from one member to the next, as the one that binds comes first. Outside metals each face has its own zero, its vacuum level, so a change of binding energy between faces includes that of their potentials, and spectra wouldn't show it as it stands. Members can differ in their site and coverage, and their own records have the known errors."], "members": [{"member": "SiH4", "note": "2p3/2 of Si in SiH, bonded to H, and to 4 Mo of the surface; counted from free SiH4's Si bonded to 4 H; its sort is unchecked against measurements", "r²SCAN": -3.56, "RPBE": -3.66, "PBEsol": -3.25}, {"member": "PH3", "note": "2p3/2 of P, bonded to 4 Mo of the surface; counted from free PH3's P bonded to 3 H; its sort is unchecked against measurements", "r²SCAN": -4.43, "RPBE": -4.5, "PBEsol": -4.07}, {"member": "H2S", "note": "2p3/2 of S, bonded to 4 Mo of the surface; counted from free H2S's S bonded to 2 H", "r²SCAN": -3.96, "RPBE": -4.05, "PBEsol": -3.65}, {"member": "HCl", "note": "2p3/2 of Cl, bonded to 3 Mo of the surface; counted from free HCl's Cl bonded to H", "r²SCAN": -3.38, "RPBE": -3.53, "PBEsol": -3.2}], "agreement": {"margin": 0.1, "all methods": {"on_each_member's_sign": {"agree": 4, "disagree": 0}, "on_each_pair's_order": {"agree": 5, "disagree": 0, "too_close_to_tell": 1}}, "RPBE against r²SCAN": {"on_each_member's_sign": {"agree": 4, "disagree": 0}, "on_each_pair's_order": {"agree": 6, "disagree": 0}, "mean_difference": -0.103, "mean_absolute_difference_as_percent_of_the_mean_size": 2.7, "mean_absolute_difference_in_changes_between_members_as_percent_of_their_mean_size": 7.0}, "PBEsol against r²SCAN": {"on_each_member's_sign": {"agree": 4, "disagree": 0}, "on_each_pair's_order": {"agree": 5, "disagree": 0, "too_close_to_tell": 1}, "mean_difference": 0.29, "mean_absolute_difference_as_percent_of_the_mean_size": 7.6, "mean_absolute_difference_in_changes_between_members_as_percent_of_their_mean_size": 15.2}}}, {"quantity": "shift from the substrate's own line, of a surface atom that the species has changed, in eV", "methods_and_checks": ["Plane-wave PAW DFT in VASP 6.6.1, as the difference of total energies with and without a core hole, corrected on a surface for the hole's periodic images. Each functional takes the same structure, which r²SCAN+rVV10 in our DFT code relaxed, mostly from a learned potential's proposal. Each element's binding energies are tied to one measured line, so the functionals' agreement on their size shows little, and it's their changes between members that test them. The runs have a frozen core, and on our test molecules r²SCAN's 2p shifts of Al, Si, P and S were on average 6 to 7% larger than all-electron PySCF's, by up to 0.6 eV, and some metals' were off by as large a share or more. A small shift whose initial- and final-state parts nearly cancel can be off by a larger one. A member with unlike atoms of an element gives the sort that its note names. Unless the quantity names an element, that atom can be of another element from one member to the next, as the one that binds comes first. Outside metals each face has its own zero, its vacuum level, so a change of binding energy between faces includes that of their potentials, and spectra wouldn't show it as it stands. Members can differ in their site and coverage, and their own records have the known errors."], "members": [{"member": "SiH4", "note": "3d5/2 of surface Mo bonded to H and 10 Mo, and to Si of the species; its sort is unchecked against measurements", "r²SCAN": -0.2, "RPBE": -0.21, "PBEsol": -0.23}, {"member": "PH3", "note": "3d5/2 of surface Mo bonded to H and 10 Mo, and to P of the species; its sort is unchecked against measurements", "r²SCAN": -0.04, "RPBE": -0.07, "PBEsol": -0.09}, {"member": "H2S", "note": "3d5/2 of surface Mo bonded to 10 Mo, and to S of the species", "r²SCAN": -0.07, "RPBE": -0.1, "PBEsol": -0.11}, {"member": "HCl", "note": "3d5/2 of surface Mo bonded to 10 Mo, and to Cl of the species", "r²SCAN": -0.15, "RPBE": -0.17, "PBEsol": -0.16}], "agreement": {"margin": 0.1, "all methods": {"on_each_member's_sign": {"agree": 2, "disagree": 0, "too_close_to_tell": 2}, "on_each_pair's_order": {"agree": 2, "disagree": 0, "too_close_to_tell": 4}}, "RPBE against r²SCAN": {"on_each_member's_sign": {"agree": 2, "disagree": 0, "too_close_to_tell": 2}, "on_each_pair's_order": {"agree": 2, "disagree": 0, "too_close_to_tell": 4}, "mean_difference": -0.0225, "mean_absolute_difference_as_percent_of_the_mean_size": 19.6, "mean_absolute_difference_in_changes_between_members_as_percent_of_their_mean_size": null}, "PBEsol against r²SCAN": {"on_each_member's_sign": {"agree": 2, "disagree": 0, "too_close_to_tell": 2}, "on_each_pair's_order": {"agree": 2, "disagree": 0, "too_close_to_tell": 4}, "mean_difference": -0.0325, "mean_absolute_difference_as_percent_of_the_mean_size": 28.3, "mean_absolute_difference_in_changes_between_members_as_percent_of_their_mean_size": null}}}]}